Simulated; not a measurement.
{"fragment": "Si2", "formula": "Si2", "face": "C54-TiSi₂(111)", "about": "Part of a survey of atoms and small clusters of C, B, Si and P, some with N or O, which a precursor or co-reactant might leave in the thermal atomic layer deposition of TiSi2 on itself. The slab was cut from the crystal at rev-vdW-DF2's lattice (a = 4.805, b = 8.267, c = 8.541 Å), and is 6.9 Å thick, with its lowest 42% of atoms held and Si outermost. In rev-vdW-DF2 it had the lowest surface energy of 26 endings of 9 low-index faces that aren't polar, each in its smallest cell, at chemical potentials midway between those of the film's equilibria with its two neighbouring solids. In rev-vdW-DF2's tests of this slab with Cl, CO and an adatom, a finer k-mesh than the energies' moved an energy of adsorption by up to 0.01 eV (1.1%), a wider cell (where the site was the same) by 0.006 eV (0.5%), and more held layers by 0.04 eV (3.5%), where the percentages are of those energies' mean size. The film is taken to be this form of the crystal, though it may grow in another, or be amorphous.", "method": "Plane-wave PAW DFT. rev-vdW-DF2 made the structures and vibrations, from starts that learned potentials proposed, and r²SCAN+rVV10, optB88-vdW and RPBE are single points on those structures. optB88-vdW is close kin to rev-vdW-DF2, so their agreement shows little, and RPBE has no dispersion, so it binds large fragments too weakly. A star marks what is adsorbed. Each fragment is alone in its cell on a clean face, where a film that grows is crowded and rough. Energies are electronic, with no zero-point energy unless they say so. The slab is Ti24Si48, with its lowest 30 atoms held, in a cell of 1.36 nm² by 20 Å, with a dipole correction. Its k-mesh is 2×2 shifted for structures and 3×3 for energies, which are extrapolated from a Gaussian smearing of 0.2 eV. Each energy had a search for lower electronic states. rev-vdW-DF2's also tested for a magnet, and the other methods have spin only where it found one. Free molecules and solids were relaxed in rev-vdW-DF2 too, in cells and meshes of their own, and each method has one cutoff for them and the slab. Atoms count as bonded within 1.22 times the sum of their covalent radii plus 0.1 Å, and hollows of different stacking aren't told apart. Wavenumbers are with the slab held still, so by the reduced mass the stretch of a bond to one of its atoms is too low, by up to about half where that atom is much the lighter.", "search": "The learned potential PET-MAD relaxed 40 starts, which were made by docking it at random sites. It then tried 16 changes to the lowest. Another learned potential relaxed 48 more starts. DFT relaxed 4 of the proposed structures.", "known_errors": ["Against 9 binding energies of H, O and small molecules on Ru, Rh and Ir, derived from measurements, the mean absolute error was 0.33 eV (29% of the mean size) in rev-vdW-DF2, 0.49 (43%) in r²SCAN+rVV10, 0.33 (29%) in optB88-vdW and 0.29 (25%) in RPBE. In rev-vdW-DF2, all of them were too strong. RPBE's error is mostly that of NH₃ and two alkanes, which it binds too weakly or not at all. In rev-vdW-DF2, 7 differences between them of over 0.2 eV (0.61 on average) were 25% off, and 100% had the right sign. So rev-vdW-DF2 missed our pass mark (0.2 eV and 25%, with differences under 50% off and 85% right in sign). Trends between faces are barely tested. No measured case had a halogen, a precursor or a large ligand, or was on Mo or a compound.", "No measured case had B, Si, P, a bare cluster or a C–C scission, and the error in an energy of formation grows with each atom.", "A random 75 early fragments were searched again, about three times as hard and from another seed. In rev-vdW-DF2 that found a state over 0.1 eV lower (3% of a mean formation energy) in 6 of them, by at most 0.8 eV. The larger ones among them had had about 50 to 65 starts on PET-MAD, where later ones have 112."], "formation_energy_eV": {"reaction": "2 SiH4(g) → Si2* + 4 H2(g)", "rev-vdW-DF2": -0.35, "r²SCAN+rVV10": -0.13, "optB88-vdW": -0.08, "RPBE": 0.15, "range": "0.50 eV, 282% of their mean size (0.27 eV without RPBE)", "signs": "differ, but only by RPBE's"}, "formation_energy_per_atom_eV": {"rev-vdW-DF2": -0.18, "r²SCAN+rVV10": -0.06, "optB88-vdW": -0.04, "RPBE": 0.07}, "in_rev-vdW-DF2": {"bonded": "Si to 2 Si and 2 Ti (×2)", "bonds_to_the_slab_Å": {"Si1–Si(s)": [2.44, 2.46], "Si1–Ti(s)": [2.64, 2.85], "Si2–Si(s)": [2.37, 2.41], "Si2–Ti(s)": [2.67, 2.98]}, "own_bonds_Å": {"Si1–Si2": 2.32}, "bader_charge_e": -0.43, "bader_charges_e": {"Si1": -0.24, "Si2": -0.2}, "work_function_eV": {"clean": 4.68, "with_it": 4.72}, "d_band_centre_of_the_bonded_atoms_when_clean_eV": 1.1, "largest_move_of_a_slab_atom_Å": 0.25, "wavenumbers_cm-1": "131 202 218 231 269 426", "poses_and_their_eV_above_it_on_the_structures_mesh": [["Si to 2 Si and 2 Ti (×2)", 0.0], ["Si to 2 Si and 2 Ti; Si to 3 Si and 2 Ti", 0.3], ["Si to 2 Si and 2 Ti; Si to 3 Si and 2 Ti", 0.44]], "structure_Å": "Si1 0.00 0.00 0.89; Si2 -2.30 -0.31 0.97; Ti(s) -1.14 0.32 -1.70; Ti(s) 1.81 -0.41 -0.99; Si(s) 0.64 1.92 -0.47; Si(s) 0.26 -2.28 0.01; Ti(s) -4.14 -0.42 -0.96; Si(s) -2.19 -2.02 -0.73; Si(s) -2.89 1.83 0.14"}, "run_times": ["a search for a fragment's poses with the learned potential PET-MAD (74 atoms): 102 s on 16 vCPUs (AMD EPYC).", "relaxations with a learned potential, and not DFT (74 atoms): 5 s on one shared H100.", "rev-vdW-DF2 relaxation of a slab, 5 runs (72 to 74 atoms): 25 to 129 s each on 16 vCPUs (AMD EPYC, Intel Xeon).", "rev-vdW-DF2 single point on a slab, with a search for lower electronic states, 3 runs (72 to 74 atoms): 29 to 251 s each on 16 vCPUs (AMD EPYC).", "r²SCAN+rVV10 single point on a slab, with a search for lower electronic states, 2 runs (72 to 74 atoms): 90 to 98 s each on 16 vCPUs (AMD EPYC).", "optB88-vdW single point on a slab, with a search for lower electronic states, 2 runs (72 to 74 atoms): 30 to 102 s each on 16 vCPUs (AMD EPYC, Intel Xeon).", "RPBE single point on a slab, with a search for lower electronic states, 2 runs (72 to 74 atoms): 27 to 31 s each on 16 vCPUs (AMD EPYC).", "rev-vdW-DF2 force constants of an adsorbate by finite differences in the DFT code (74 atoms): 144 s on 16 vCPUs (Intel Xeon)."]}